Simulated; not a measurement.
{"material": "amorphous Mg₁O₀.₇₃N₀.₁₈ on monolayer WSe₂", "family": "amorphous insulators on monolayer channels", "design": {"channel": "WSe2", "host": "Mg", "guest": null, "share": 0.3, "nitrogen": 0.2}, "what": "one periodic stack of amorphous Mg₁O₀.₇₃N₀.₁₈ and monolayer WSe₂, with two interfaces", "formula": "Mg84W12H8N16O64Se24", "method": "A stack is periodic, with one perfect trigonal prismatic sheet of 12 formula units between the two faces of a film of the insulator. The film was melted and quenched alone by the learned potential PET-MAD, with every mass set to 25 u, and four hydrogens on each face, which extra anions balance (two H₂O in an oxide). Restraints kept it within 21 Å, the anions apart, and each hydrogen on an anion near its face. That potential, with D3's dispersion, laid the sheet on the film and set the stack's height. Then r²SCAN+rVV10 relaxed its atoms for up to about eight steps at Γ, and r²SCAN at one other k-point lined up the sheet and the film's middle by the potentials at their atoms. The insulator's edges are medians over 6 cells of the glass alone, which PET-MAD quenched and r²SCAN relaxed. They are from PBE0 with 1/ε∞ of exact exchange, in one snapshot of PET-MAD's zero-point and 300 K vibrations. The sheet is cut from the 2H crystal, as r²SCAN+rVV10 relaxes that. Its edges are the free sheet's in HSE06, each moved as spin–orbit coupling moves r²SCAN's. The code is our DFT code, but for the crystal, the spin–orbit shifts and the glass's ε∞, which are VASP's.", "check_against_measurements": {"summary": "This method failed its check, against 20 barriers for holes by photoemission on MoS₂ and WS₂ of one or more layers. A change of insulator was 1.31 eV off (root mean square), where 0.5 was allowed and predicting no change gives 1.28. The values were 1.0 eV off, and the worst, one each of TiO₂ and ZnO, 2.5 eV. Three changes of channel on silica were 0.95 eV off, against 0.57. Six conduction edges by internal photoemission were from 0.4 eV too low to 1.4 eV too high. These figures are from before hydrogen was tethered to the anions in the melt. The channel's gap, which the barrier for electrons subtracts, is unchecked, as are the density, the permittivity and the bonds.", "properties": {}}, "caveats": ["The barriers rest on the dipoles of the film's faces, which the potential and the assumed amount of hydrogen set, and the standard errors leave that out. The potential feels no long-range field, and nothing keeps a film unpolarised. So a stack's barriers are for the film's middle, between faces whose own can differ by 2 eV. An insulator that is grown on a sheet may meet it quite differently, and its screening of the sheet's gap isn't included.", "A stack has a gap if r²SCAN gives it over 0.3 eV at its one k-point. The others are averaged in, and the mean is unsound if they are the majority.", "By our own rule, a cell is partly crystallised if its cations' strongest Bragg peak is over half a perfect crystal's. Glassy ones have 0.15 to 0.4 of it, and some lie between.", "The hybrid's gaps of these glasses can miss those of real films by about 2 eV either way. Silica's is 9.9 eV against a measured 8.9 (Afanas'ev and Stesmans, 2000).", "The quick quench leaves defects in some films, such as molecules of water, or silicon with under four anions."], "this_stack": {"electron_barrier_ev": 2.141, "hole_barrier_ev": -0.085, "r2scan_gap_at_one_k_point_ev": 0.383}, "mean_of_all_stacks": {"electron_barrier_ev": 1.751, "hole_barrier_ev": 0.305, "percent_with_a_gap": 93.75}, "partly_crystallised": false, "strongest_bragg_peak_of_the_cations": 0.193, "closest_pair_across_without_hydrogen": {"atoms": "Se–O", "angstrom": 3.08}, "hydrogens_on_no_anion": 0, "quench_ps": 15.0, "structure_from_learned_potential": {"lattice_angstrom": [[11.424, 0.0, 0.0], [-5.712, 9.894, 0.0], [0.0, 0.0, 25.929]], "sites_fractional": [["W", 0.1333, 0.6424, 0.0582], ["Se", 0.8019, 0.3098, 0.9931], ["Se", 0.8018, 0.3112, 0.1217], ["W", 0.3007, 0.9755, 0.0588], ["Se", 0.9691, 0.6441, 0.9929], ["Se", 0.9654, 0.6426, 0.1218], ["W", 0.1335, 0.1436, 0.0583], ["Se", 0.8015, 0.81, 0.9913], ["Se", 0.7966, 0.8073, 0.1198], ["W", 0.3003, 0.4761, 0.0572], ["Se", 0.9689, 0.1442, 0.9934], ["Se", 0.9648, 0.141, 0.1216], ["W", 0.4653, 0.8074, 0.0574], ["Se", 0.1339, 0.4768, 0.9933], ["Se", 0.1341, 0.4757, 0.1221], ["W", 0.465, 0.3093, 0.0572], ["Se", 0.1338, 0.9764, 0.9947], ["Se", 0.1316, 0.9743, 0.1216], ["W", 0.6324, 0.6438, 0.0549], ["Se", 0.2982, 0.308, 0.993], ["Se", 0.3, 0.3105, 0.1223], ["W", 0.8007, 0.9754, 0.0562], ["Se", 0.4643, 0.6425, 0.9917], ["Se", 0.4685, 0.6424, 0.121], ["W", 0.6359, 0.1448, 0.0577], ["Se", 0.2991, 0.8086, 0.9943], ["Se", 0.3005, 0.8085, 0.1227], ["W", 0.8023, 0.4768, 0.0566], ["Se", 0.4685, 0.1433, 0.9953], ["Se", 0.4682, 0.1446, 0.1217], ["W", 0.965, 0.8082, 0.0573], ["Se", 0.6336, 0.4746, 0.992], ["Se", 0.6336, 0.4779, 0.1179], ["W", 0.9679, 0.31, 0.0576], ["Se", 0.632, 0.9757, 0.9935], ["Se", 0.6339, 0.9752, 0.1197], ["O", 0.495, 0.7052, 0.4847], ["O", 0.2663, 0.9935, 0.6141], ["Mg", 0.319, 0.5541, 0.2816], ["O", 0.0785, 0.8832, 0.41], ["O", 0.6157, 0.4608, 0.8041], ["Mg", 0.7621, 0.4379, 0.7774], ["Mg", 0.2453, 0.6539, 0.3782], ["Mg", 0.3004, 0.6539, 0.4748], ["N", 0.3154, 0.5267, 0.6417], ["Mg", 0.2301, 0.4838, 0.7161], ["Mg", 0.9029, 0.1556, 0.4571], ["Mg", 0.7764, 0.1796, 0.2739], ["N", 0.7771, 0.1346, 0.8767], ["Mg", 0.0138, 0.1078, 0.3441], ["Mg", 0.0453, 0.3988, 0.5068], ["Mg", 0.0189, 0.3548, 0.3187], ["O", 0.3352, 0.8127, 0.4268], ["Mg", 0.369, 0.9796, 0.4742], ["O", 0.3523, 0.4271, 0.8611], ["Mg", 0.686, 0.5096, 0.3792], ["N", 0.1281, 0.5233, 0.4343], ["O", 0.0451, 0.3464, 0.8356], ["Mg", 0.5076, 0.6789, 0.6646], ["O", 0.484, 0.945, 0.6156], ["N", 0.1639, 0.5732, 0.3088], ["Mg", 0.4674, 0.2608, 0.4356], ["N", 0.3515, 0.3711, 0.4257], ["N", 0.5247, 0.1199, 0.4223], ["Mg", 0.3609, 0.3727, 0.6359], ["N", 0.8287, 0.9994, 0.772], ["Mg", 0.0282, 0.2462, 0.6718], ["O", 0.8764, 0.8906, 0.6644], ["Mg", 0.8315, 0.4452, 0.5615], ["Mg", 0.0037, 0.7102, 0.8037], ["Mg", 0.5096, 0.1425, 0.7724], ["O", 0.1691, 0.604, 0.7465], ["O", 0.8173, 0.1529, 0.6656], ["O", 0.4498, 0.4582, 0.5433], ["Mg", 0.2063, 0.7564, 0.2795], ["O", 0.3337, 0.3926, 0.2857], ["O", 0.1933, 0.8368, 0.5105], ["N", 0.3594, 0.9295, 0.3051], ["O", 0.0157, 0.411, 0.6804], ["O", 0.3636, 0.1757, 0.8029], ["O", 0.5361, 0.1604, 0.6968], ["Mg", 0.9756, 0.5783, 0.3258], ["N", 0.8429, 0.3727, 0.3253], ["O", 0.8427, 0.9238, 0.3408], ["Mg", 0.1237, 0.6697, 0.548], ["Mg", 0.5071, 0.5332, 0.4631], ["Mg", 0.2011, 0.0263, 0.8399], ["Mg", 0.8674, 0.3276, 0.8431], ["O", 0.8013, 0.0321, 0.5653], ["Mg", 0.3553, 0.7509, 0.7566], ["O", 0.5906, 0.7464, 0.5932], ["O", 0.6209, 0.4208, 0.4728], ["Mg", 0.7072, 0.7991, 0.4739], ["O", 0.8479, 0.2917, 0.4691], ["O", 0.1835, 0.8617, 0.8074], ["Mg", 0.5355, 0.8888, 0.2935], ["Mg", 0.8426, 0.7054, 0.26], ["O", 0.6851, 0.6633, 0.4214], ["Mg", 0.1952, 0.9909, 0.5466], ["Mg", 0.0387, 0.594, 0.694], ["Mg", 0.8164, 0.2988, 0.7044], ["O", 0.6912, 0.9883, 0.2414], ["Mg", 0.8681, 0.9395, 0.8415], ["Mg", 0.0774, 0.0029, 0.6433], ["Mg", 0.1618, 0.3543, 0.4235], ["Mg", 0.1662, 0.2994, 0.8705], ["O", 0.6175, 0.2112, 0.2411], ["O", 0.9059, 0.7994, 0.8226], ["O", 0.3274, 0.8655, 0.7057], ["Mg", 0.6335, 0.5927, 0.5835], ["Mg", 0.3554, 0.1279, 0.6696], ["Mg", 0.9258, 0.7336, 0.5607], ["O", 0.0065, 0.9335, 0.5693], ["Mg", 0.518, 0.3209, 0.5391], ["Mg", 0.9014, 0.85, 0.7415], ["Mg", 0.9239, 0.4243, 0.4138], ["O", 0.5013, 0.9697, 0.7942], ["Mg", 0.5197, 0.9798, 0.689], ["O", 0.7455, 0.9756, 0.4481], ["Mg", 0.2876, 0.8377, 0.6332], ["N", 0.9901, 0.1882, 0.2751], ["O", 0.7712, 0.4462, 0.7021], ["Mg", 0.2557, 0.2083, 0.7476], ["O", 0.552, 0.842, 0.3724], ["Mg", 0.8031, 0.8708, 0.5909], ["O", 0.5246, 0.9833, 0.512], ["O", 0.2437, 0.095, 0.2522], ["O", 0.6283, 0.7508, 0.8403], ["O", 0.7982, 0.5772, 0.6027], ["O", 0.1885, 0.1218, 0.3607], ["Mg", 0.5325, 0.5095, 0.7356], ["O", 0.9576, 0.3772, 0.5739], ["Mg", 0.5381, 0.8815, 0.4502], ["N", 0.3248, 0.0054, 0.8928], ["O", 0.7348, 0.6408, 0.323], ["O", 0.9457, 0.6087, 0.5125], ["Mg", 0.7886, 0.5965, 0.4723], ["O", 0.222, 0.572, 0.5404], ["O", 0.8928, 0.5932, 0.4028], ["Mg", 0.396, 0.5955, 0.5674], ["Mg", 0.6548, 0.1738, 0.4853], ["N", 0.0361, 0.7726, 0.2952], ["O", 0.7167, 0.6849, 0.743], ["O", 0.3082, 0.6907, 0.8371], ["O", 0.6555, 0.0785, 0.3303], ["Mg", 0.6981, 0.0598, 0.8036], ["Mg", 0.4773, 0.0948, 0.5838], ["O", 0.7667, 0.7223, 0.5265], ["O", 0.6921, 0.5215, 0.2352], ["O", 0.1197, 0.1904, 0.6214], ["Mg", 0.4297, 0.6169, 0.8389], ["O", 0.9294, 0.5189, 0.8213], ["Mg", 0.6984, 0.3845, 0.2809], ["O", 0.5859, 0.855, 0.7029], ["Mg", 0.6484, 0.2296, 0.3635], ["Mg", 0.4568, 0.9625, 0.3726], ["O", 0.5851, 0.543, 0.6587], ["N", 0.085, 0.2311, 0.492], ["Mg", 0.1871, 0.9493, 0.3399], ["O", 0.4105, 0.3205, 0.7054], ["Mg", 0.0768, 0.7302, 0.4493], ["Mg", 0.0116, 0.1194, 0.5574], ["O", 0.7354, 0.2505, 0.7822], ["O", 0.433, 0.611, 0.7549], ["O", 0.1165, 0.6693, 0.622], ["Mg", 0.0039, 0.1834, 0.7885], ["Mg", 0.7905, 0.6265, 0.6794], ["Mg", 0.1299, 0.4956, 0.6153], ["O", 0.1373, 0.283, 0.7363], ["N", 0.5471, 0.3394, 0.3347], ["O", 0.9851, 0.2317, 0.3861], ["Mg", 0.7803, 0.9816, 0.6941], ["O", 0.4587, 0.2623, 0.6103], ["N", 0.3289, 0.1423, 0.4978], ["Mg", 0.172, 0.0799, 0.4367], ["Mg", 0.8034, 0.1963, 0.5917], ["O", 0.1772, 0.0373, 0.7102], ["Mg", 0.4211, 0.1172, 0.2733], ["Mg", 0.5894, 0.911, 0.5665], ["N", 0.521, 0.6915, 0.2806], ["Mg", 0.5873, 0.3516, 0.6682], ["O", 0.9859, 0.7285, 0.7234], ["Mg", 0.6482, 0.7448, 0.3495], ["Mg", 0.1829, 0.2289, 0.2547], ["Mg", 0.1803, 0.8779, 0.7334], ["Mg", 0.7411, 0.0063, 0.3742], ["O", 0.6647, 0.2512, 0.5589], ["Mg", 0.1239, 0.5415, 0.8162], ["Mg", 0.8596, 0.9863, 0.26], ["Mg", 0.5427, 0.5083, 0.2855], ["Mg", 0.9087, 0.7789, 0.3654], ["Mg", 0.344, 0.876, 0.8431], ["Mg", 0.451, 0.3454, 0.8385], ["O", 0.0779, 0.1088, 0.8442], ["Mg", 0.6292, 0.7914, 0.766], ["Mg", 0.7192, 0.6544, 0.82], ["Mg", 0.0874, 0.9242, 0.2363], ["Mg", 0.3512, 0.307, 0.3512], ["Mg", 0.284, 0.2999, 0.5036], ["O", 0.9041, 0.8713, 0.2237], ["H", 0.6714, 0.9704, 0.205], ["H", 0.5664, 0.7124, 0.245], ["H", 0.6142, 0.2096, 0.2039], ["H", 0.675, 0.4999, 0.1988], ["H", 0.4103, 0.089, 0.9044], ["H", 0.8522, 0.1393, 0.8992], ["H", 0.2815, 0.9574, 0.9263], ["H", 0.6969, 0.0983, 0.9012]]}, "structure_after_r2scan": {"lattice_angstrom": [[11.424, 0.0, 0.0], [-5.712, 9.894, 0.0], [0.0, 0.0, 25.929]], "sites_fractional": [["W", 0.0548, 0.6672, 0.0592], ["Se", 0.7236, 0.3354, 0.994], ["Se", 0.7238, 0.3364, 0.1222], ["W", 0.2236, 0.0034, 0.0591], ["Se", 0.8899, 0.6689, 0.994], ["Se", 0.8888, 0.669, 0.1231], ["W", 0.0566, 0.1681, 0.0598], ["Se", 0.7242, 0.8362, 0.9934], ["Se", 0.7231, 0.8335, 0.1228], ["W", 0.2224, 0.5035, 0.059], ["Se", 0.892, 0.1689, 0.9955], ["Se", 0.8888, 0.1681, 0.1238], ["W", 0.3882, 0.8341, 0.0586], ["Se", 0.0557, 0.502, 0.9941], ["Se", 0.0558, 0.5016, 0.124], ["W", 0.3893, 0.3361, 0.0588], ["Se", 0.0573, 0.0027, 0.9944], ["Se", 0.0563, 0.0011, 0.1237], ["W", 0.5556, 0.6698, 0.0575], ["Se", 0.2211, 0.3353, 0.9947], ["Se", 0.223, 0.3364, 0.1238], ["W", 0.7236, 0.0012, 0.0587], ["Se", 0.3882, 0.6686, 0.9934], ["Se", 0.3905, 0.6695, 0.1232], ["W", 0.5553, 0.1696, 0.0584], ["Se", 0.2198, 0.8334, 0.9953], ["Se", 0.222, 0.835, 0.1237], ["W", 0.7228, 0.5029, 0.0581], ["Se", 0.3886, 0.1713, 0.9948], ["Se", 0.3901, 0.1702, 0.1238], ["W", 0.8903, 0.8358, 0.0587], ["Se", 0.5557, 0.5021, 0.9935], ["Se", 0.555, 0.5041, 0.1219], ["W", 0.8908, 0.3357, 0.0588], ["Se", 0.5568, 0.0017, 0.9948], ["Se", 0.5551, 0.0017, 0.1222], ["O", 0.5126, 0.696, 0.4823], ["O", 0.2881, 0.9963, 0.6169], ["Mg", 0.322, 0.539, 0.2813], ["O", 0.0774, 0.8644, 0.4124], ["O", 0.6436, 0.4622, 0.8056], ["Mg", 0.792, 0.447, 0.7762], ["Mg", 0.2543, 0.6442, 0.3767], ["Mg", 0.3183, 0.6395, 0.4726], ["N", 0.3406, 0.5258, 0.6412], ["Mg", 0.2554, 0.4823, 0.7165], ["Mg", 0.9185, 0.146, 0.4551], ["Mg", 0.7789, 0.1645, 0.2704], ["N", 0.7586, 0.1483, 0.8782], ["Mg", 0.0197, 0.0912, 0.3419], ["Mg", 0.0648, 0.3906, 0.5066], ["Mg", 0.0203, 0.3368, 0.3162], ["O", 0.3358, 0.8017, 0.4284], ["Mg", 0.388, 0.9756, 0.4774], ["O", 0.3763, 0.4263, 0.8659], ["Mg", 0.6832, 0.4852, 0.3784], ["N", 0.1438, 0.5125, 0.4337], ["O", 0.0631, 0.3432, 0.8401], ["Mg", 0.5341, 0.6789, 0.6628], ["O", 0.5105, 0.9463, 0.6186], ["N", 0.1669, 0.558, 0.3081], ["Mg", 0.4781, 0.2444, 0.4326], ["N", 0.3684, 0.3694, 0.4215], ["N", 0.5447, 0.1078, 0.4221], ["Mg", 0.3675, 0.3616, 0.6344], ["N", 0.8524, 0.0033, 0.7759], ["Mg", 0.0525, 0.2469, 0.6725], ["O", 0.9023, 0.8944, 0.6668], ["Mg", 0.8564, 0.4466, 0.5632], ["Mg", 0.0334, 0.7141, 0.806], ["Mg", 0.5411, 0.1559, 0.7701], ["O", 0.1914, 0.5964, 0.7494], ["O", 0.8439, 0.1541, 0.6667], ["O", 0.4731, 0.456, 0.5392], ["Mg", 0.2061, 0.7414, 0.2801], ["O", 0.3355, 0.3765, 0.2832], ["O", 0.2083, 0.8363, 0.5146], ["N", 0.3567, 0.9148, 0.3074], ["O", 0.0416, 0.4129, 0.6804], ["O", 0.3923, 0.1825, 0.8035], ["O", 0.5543, 0.1591, 0.6936], ["Mg", 0.9726, 0.5568, 0.3246], ["N", 0.8437, 0.3516, 0.3163], ["O", 0.8446, 0.9069, 0.3376], ["Mg", 0.1463, 0.6651, 0.5486], ["Mg", 0.5262, 0.5264, 0.4609], ["Mg", 0.2389, 0.0349, 0.8425], ["Mg", 0.8858, 0.3302, 0.8433], ["O", 0.8256, 0.0324, 0.5662], ["Mg", 0.3761, 0.7433, 0.7568], ["O", 0.6177, 0.7462, 0.5914], ["O", 0.634, 0.4125, 0.4653], ["Mg", 0.7242, 0.7911, 0.4727], ["O", 0.8664, 0.282, 0.4702], ["O", 0.2128, 0.8686, 0.8104], ["Mg", 0.5371, 0.875, 0.292], ["Mg", 0.8412, 0.6861, 0.2599], ["O", 0.7083, 0.6617, 0.4178], ["Mg", 0.2203, 0.9954, 0.5489], ["Mg", 0.0731, 0.5999, 0.6949], ["Mg", 0.8437, 0.3037, 0.7037], ["O", 0.6917, 0.9719, 0.237], ["Mg", 0.9119, 0.9476, 0.8412], ["Mg", 0.1011, 0.0015, 0.6446], ["Mg", 0.1751, 0.3466, 0.42], ["Mg", 0.1896, 0.2995, 0.8719], ["O", 0.6076, 0.1861, 0.2384], ["O", 0.9312, 0.7976, 0.825], ["O", 0.3428, 0.8536, 0.7061], ["Mg", 0.6597, 0.5911, 0.5824], ["Mg", 0.3743, 0.1338, 0.6713], ["Mg", 0.9523, 0.737, 0.5551], ["O", 0.0275, 0.9343, 0.5698], ["Mg", 0.5327, 0.3132, 0.5363], ["Mg", 0.9277, 0.8484, 0.7423], ["Mg", 0.9404, 0.4212, 0.4181], ["O", 0.5258, 0.9757, 0.7882], ["Mg", 0.5371, 0.9738, 0.6938], ["O", 0.7612, 0.9661, 0.4461], ["Mg", 0.3115, 0.84, 0.6331], ["N", 0.9931, 0.1689, 0.2716], ["O", 0.7923, 0.4469, 0.7011], ["Mg", 0.2788, 0.2109, 0.7496], ["O", 0.5531, 0.826, 0.3725], ["Mg", 0.8282, 0.8725, 0.5936], ["O", 0.5446, 0.9748, 0.5124], ["O", 0.246, 0.0823, 0.2448], ["O", 0.6456, 0.7438, 0.8423], ["O", 0.8311, 0.586, 0.6018], ["O", 0.1935, 0.1028, 0.3601], ["Mg", 0.5585, 0.5131, 0.7353], ["O", 0.9808, 0.3757, 0.5741], ["Mg", 0.5534, 0.8749, 0.4508], ["N", 0.3808, 0.0238, 0.8927], ["O", 0.7268, 0.6151, 0.3208], ["O", 0.968, 0.601, 0.5093], ["Mg", 0.8075, 0.5866, 0.4687], ["O", 0.243, 0.5659, 0.5393], ["O", 0.8945, 0.569, 0.3985], ["Mg", 0.42, 0.5925, 0.5657], ["Mg", 0.6736, 0.1657, 0.4861], ["N", 0.0339, 0.755, 0.2958], ["O", 0.7434, 0.6866, 0.7447], ["O", 0.3334, 0.6943, 0.8392], ["O", 0.6618, 0.0591, 0.3267], ["Mg", 0.7191, 0.064, 0.8035], ["Mg", 0.5107, 0.1063, 0.5946], ["O", 0.7876, 0.7117, 0.5222], ["O", 0.6925, 0.5041, 0.2313], ["O", 0.1478, 0.1928, 0.6222], ["Mg", 0.4505, 0.6143, 0.8397], ["O", 0.955, 0.5223, 0.8232], ["Mg", 0.6956, 0.362, 0.2758], ["O", 0.6111, 0.852, 0.7039], ["Mg", 0.6591, 0.213, 0.36], ["Mg", 0.4613, 0.948, 0.3734], ["O", 0.6156, 0.5477, 0.6587], ["N", 0.1023, 0.2207, 0.4895], ["Mg", 0.1846, 0.9237, 0.3445], ["O", 0.4315, 0.3226, 0.7058], ["Mg", 0.109, 0.7312, 0.4509], ["Mg", 0.0347, 0.1183, 0.5577], ["O", 0.7608, 0.2565, 0.7797], ["O", 0.4545, 0.6072, 0.7571], ["O", 0.145, 0.6679, 0.6223], ["Mg", 0.0262, 0.1879, 0.79], ["Mg", 0.8176, 0.6291, 0.6786], ["Mg", 0.1551, 0.4944, 0.6153], ["O", 0.1592, 0.2835, 0.7379], ["N", 0.5445, 0.3118, 0.3304], ["O", 0.9981, 0.221, 0.3831], ["Mg", 0.8046, 0.9834, 0.6969], ["O", 0.4784, 0.2661, 0.6096], ["N", 0.3446, 0.1379, 0.4954], ["Mg", 0.173, 0.0653, 0.4384], ["Mg", 0.8283, 0.1958, 0.5925], ["O", 0.1987, 0.0389, 0.7126], ["Mg", 0.419, 0.1073, 0.2765], ["Mg", 0.6134, 0.9123, 0.5684], ["N", 0.5222, 0.6779, 0.2789], ["Mg", 0.6085, 0.3574, 0.6673], ["O", 0.0147, 0.7299, 0.7258], ["Mg", 0.6475, 0.7263, 0.3484], ["Mg", 0.186, 0.2147, 0.2514], ["Mg", 0.2077, 0.8826, 0.7356], ["Mg", 0.7451, 0.9893, 0.3725], ["O", 0.6859, 0.2518, 0.5593], ["Mg", 0.1479, 0.541, 0.8193], ["Mg", 0.858, 0.9666, 0.2588], ["Mg", 0.5436, 0.4892, 0.2829], ["Mg", 0.9017, 0.7536, 0.3688], ["Mg", 0.3793, 0.8843, 0.8415], ["Mg", 0.4783, 0.3516, 0.8391], ["O", 0.108, 0.1108, 0.8465], ["Mg", 0.6532, 0.7904, 0.7681], ["Mg", 0.7438, 0.656, 0.8217], ["Mg", 0.0858, 0.9086, 0.2402], ["Mg", 0.3545, 0.2902, 0.3493], ["Mg", 0.3036, 0.2971, 0.4993], ["O", 0.9017, 0.8501, 0.2216], ["H", 0.6738, 0.9429, 0.2017], ["H", 0.5693, 0.6964, 0.2437], ["H", 0.5976, 0.159, 0.2029], ["H", 0.6785, 0.4814, 0.1952], ["H", 0.4589, 0.1191, 0.8981], ["H", 0.7991, 0.1196, 0.9069], ["H", 0.3552, 0.9865, 0.9289], ["H", 0.6612, 0.1146, 0.8895]]}, "definitions": "The barrier for holes is the channel's valence edge less the insulator's, and that for electrons is the insulator's conduction edge less the channel's. By our own rule, the glass's valence edge passes over one filled level for every 20 anions, which in oxides usually puts it 0.2 to 0.7 eV under the highest, and with nitrogen can put it further. Its conduction edge passes over up to as many empty levels that are spread over fewer than ten atoms.", "run_times": ["r²SCAN and HSE06 on the channel in our DFT code, 2 runs (3 to 12 atoms): 24 to 45 s each on 16 vCPUs (AMD EPYC, Intel Xeon).", "melt, quench and vibrations of the glass with PET-MAD, 6 runs (136 atoms): 2,658 to 3,147 s each on 4 vCPUs (AMD EPYC).", "r²SCAN relaxation of the glass in our DFT code, 6 runs (136 atoms): 67 to 724 s each on 16 vCPUs (AMD EPYC, Intel Xeon).", "levels of the glass in our DFT code, once with HSE06 and twice with dielectric-dependent PBE0, 6 runs (136 atoms): 313 to 885 s each on 16 vCPUs (AMD EPYC, Intel Xeon).", "melt and quench of the film with PET-MAD, 16 runs (172 atoms): 2,345 to 2,972 s each on 4 vCPUs (AMD EPYC).", "relaxation of the sheet on the film with PET-MAD and D3, 16 runs (208 atoms): 515 to 872 s each on 4 vCPUs (AMD EPYC).", "r²SCAN+rVV10 relaxation of the stack in our DFT code, 16 runs (208 atoms): 94 to 367 s each on 16 vCPUs (AMD EPYC, Intel Xeon)."]}